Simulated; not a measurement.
{"formula": "BaCr2O7", "space_group": "C2/c", "property": "relaxed structure and formation energy", "method": {"name": "r²SCAN", "program": "dft", "known_error": "On oxides and halides in our tests, it missed measured formation enthalpies by 0.07 eV per atom and volumes by 1% on average. Its competing phases and elements may have used any of our builds. Put on one zero, their energies agreed within 0.13 meV per atom in nine of ten, but about one magnetic run in fifty ended in another state."}, "notes": ["The hull is built from a list of measured and predicted phases of these elements, in the same method. Most of those were relaxed by a learned potential and then loosely by DFT, which in a few left the potential's cell as it was.", "In our tests the cohesive energies of 22 transition metals missed by 0.4 eV per atom on average, and a compound carries its elements' errors in proportion.", "A label such as Ba1 counts that element's sites, in the structure's order.", "The formation energy is relative to bcc Ba, antiferromagnetic bcc Cr and O₂ molecules.", "Our list of phases has no other structure of this formula, so none was compared.", "In a chromate or an alkali metal's vanadate, the gap in r²SCAN can be too wide, as four were by 15 to 23% in our tests."], "structure": {"cell": {"a": 16.26, "b": 16.597, "c": 9.522, "beta": 92.77}, "sites": [["Ba", "4e", 0, 0.0378, 0.25], ["Ba", "4e", 0, 0.4572, 0.25], ["Ba", "8f", 0.2055, 0.2557, 0.2148], ["Cr", "8f", 0.0635, 0.1908, 0.9395], ["Cr", "8f", 0.082, 0.3264, 0.5402], ["Cr", "8f", 0.1712, 0.0796, 0.5009], ["Cr", "8f", 0.1935, 0.4416, 0.9935], ["O", "8f", 0.0257, 0.2465, 0.6073], ["O", "8f", 0.0414, 0.4119, 0.5783], ["O", "8f", 0.0607, 0.1692, 0.1049], ["O", "8f", 0.0653, 0.1107, 0.8476], ["O", "8f", 0.0806, 0.3199, 0.37], ["O", "8f", 0.0961, 0.0227, 0.545], ["O", "8f", 0.1366, 0.1375, 0.3748], ["O", "8f", 0.1372, 0.4021, 0.1121], ["O", "8f", 0.1382, 0.4768, 0.8647], ["O", "8f", 0.1447, 0.245, 0.9197], ["O", "8f", 0.1742, 0.3179, 0.6052], ["O", "8f", 0.2087, 0.1291, 0.633], ["O", "8f", 0.2439, 0.1249, 0.0603], ["O", "8f", 0.2473, 0.0195, 0.4298]], "relaxed_in": "r²SCAN", "before_relaxation": {"source": "a measured one from the Crystallography Open Database", "space_group": "C2/c", "cell": {"a": 16.31, "b": 16.67, "c": 9.474, "beta": 95.53}, "sites": [["Ba", "4e", 0, 0.0401, 0.25], ["Ba", "4e", 0, 0.4574, 0.25], ["Ba", "8f", 0.205, 0.256, 0.219], ["Cr", "8f", 0.0637, 0.1907, 0.9386], ["Cr", "8f", 0.0814, 0.3257, 0.5407], ["Cr", "8f", 0.1711, 0.078, 0.5028], ["Cr", "8f", 0.1929, 0.4408, 0.993], ["O", "8f", 0.0257, 0.2458, 0.6102], ["O", "8f", 0.0421, 0.4114, 0.5821], ["O", "8f", 0.0613, 0.1714, 0.1078], ["O", "8f", 0.064, 0.1089, 0.8487], ["O", "8f", 0.0778, 0.3204, 0.3683], ["O", "8f", 0.0959, 0.0208, 0.5473], ["O", "8f", 0.1361, 0.1369, 0.375], ["O", "8f", 0.1366, 0.4009, 0.1137], ["O", "8f", 0.1377, 0.4775, 0.8661], ["O", "8f", 0.1458, 0.243, 0.9161], ["O", "8f", 0.1743, 0.3155, 0.5998], ["O", "8f", 0.2095, 0.1265, 0.6353], ["O", "8f", 0.2452, 0.1264, 0.0615], ["O", "8f", 0.2467, 0.0179, 0.4288]]}}, "values": {"formation_energy_eV_per_atom": -2.224, "energy_above_hull_meV_per_atom": 0, "cohesive_energy_eV_per_atom": 5.11, "band_gap_eV": 2.93, "gap_is_direct": false, "least_direct_gap_eV": 2.94, "density_g_per_cm3": 3.66, "volume_Å3_per_atom": 16.04, "magnetic_order": "none", "dimensions_of_bonding": 3, "is_polar": false, "nearest_neighbours_Å": {"Cr–O": 1.59, "Ba–O": 2.68}, "neighbours": {"Ba1": "10 O at 2.75 to 3.16 Å", "Ba2": "10 O (8 at 2.68 to 2.84 and 2 at 3.25 Å)", "Ba3": "9 O at 2.71 to 2.94 Å [1 more O at 3.42 Å]", "Cr1, Cr2, Cr3 and Cr4": "4 O at 1.59 to 1.76 Å [CrO₄ tetrahedron, uneven bonds, angles 106 to 113°]", "O1 and O14": "2 Cr at 1.75 to 1.76 Å (130 to 138° apart)", "O2 and O6": "1 Cr at 1.61 Å and 2 Ba (1 at 2.75 to 2.82 and 1 at 3.16 to 3.25 Å)", "O3, O5, O7, O8 and O10": "1 Cr at 1.62 to 1.63 Å and 2 Ba at 2.76 to 2.97 Å", "O4, O9, O11, O12 and O13": "1 Cr at 1.59 to 1.60 Å and 1 Ba at 2.68 to 2.82 Å"}, "shortest_distances_of_other_pairs_Å": {"Cr–Cr": 3.18, "Ba–Cr": 3.58}, "lowest_mixture_of_other_formulas": [{"formula": "BaCrO4", "space_group": "Pnma", "share_of_atoms": 0.6, "formation_energy_eV_per_atom": -2.583, "structure_is_from": "the Materials Project"}, {"formula": "Cr5O12", "space_group": "Pbcn", "share_of_atoms": 0.34, "formation_energy_eV_per_atom": -1.969, "structure_is_from": "the Materials Project"}, {"formula": "O2", "space_group": "C2/m", "share_of_atoms": 0.06, "formation_energy_eV_per_atom": -0.028, "structure_is_from": "the Materials Project"}], "energy_above_that_mixture_meV_per_atom": -3}, "measured": ["Measured at an unlisted temperature: a = 16.310 Å, b = 16.670 Å, c = 9.474 Å and β = 95.53° (Blum et al., Acta Crystallographica B, 1979; COD 1008169). The relaxed volume is 0.1% larger. In the measured cell, the relaxed fractional coordinates put every atom within 0.07 Å of its measured place.", "Measured: volume 16.02 Å³/atom (diffraction)."], "notes_on_the_results": {"notes": ["DFT reaches this structure both by itself and after a learned potential has taken the relaxation's first steps. No distortion of lower symmetry was looked for, except any that an order of spins or orbitals brings, so the crystal may be unstable against one.", "Through their 10 O, Ba1 and Ba2 each share edges with 4 Ba and 2 Cr, and corners with 6 Cr. Through its 9 O, Ba3 shares edges with 3 Ba and 1 Cr, and corners with 7 Cr. Through their 4 O, Cr1 to Cr3 each share an edge with 1 Ba, and corners with 3 Ba and 1 Cr (Cr–O–Cr 130 to 138°). Through its 4 O, Cr4 shares corners with 4 Ba and 1 Cr (Cr–O–Cr 130°).", "The relaxed crystal is itself among the listed phases, one from the Materials Project, and the Materials Project or the COD lists a sample in its space group.", "No moments survive from a start with parallel spins.", "The band gap is indirect, from a point near k = (0.83, 0, 0.18) to a point near k = (0.65, 0, 0.43). At their nearest, the two edges' k-points lie 0.17 Å⁻¹ apart. The least direct gap lies at a point near k = (0.83, 0, 0.29). Here k is in the reciprocal axes of the conventional cell."]}, "run_times": {"relaxation_and_ground_state": ["The learned potential PET-OMat, first guess at the structure, which DFT may not use (80 atoms): 20 s on 4 vCPUs (AMD EPYC).", "r²SCAN single point, 3 runs (80 atoms): from 23 s (30 k-points) to 37 s (8 k-points, spin-polarised) on 16 vCPUs (AMD EPYC), summing to 86 s.", "r²SCAN relaxation, 2 runs (80 atoms): 23 s (9 k-points, 6 steps) and 42 s (8 k-points, 8 steps) on 16 vCPUs (AMD EPYC).", "r²SCAN single point with band energies, 3 runs (80 atoms, 8 k-points): from 33 s (bands at 35 k-points) to 38 s (bands at 30 k-points) on 16 vCPUs (AMD EPYC), summing to 1.8 min.", "Together these used 70 vCPU-minutes."]}}